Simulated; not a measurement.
{"formula": "BaSr2Sn6", "space_group": "P6/mmm", "property": "optical response and colour of a metal", "method": {"name": "r²SCAN", "program": "dft", "known_error": "In our tests on 21 metals, its reflectance near 633 nm missed the measured one by 4 percentage points in the median, but by 19 to 28 in copper, TiN and AuAl₂, and in an earlier test by 38 in VN."}, "notes": ["The spectrum is that of independent particles, without local fields or spin–orbit coupling. The free electrons' damping isn't calculated, but taken as 0.1 eV. The transitions between bands are smeared by 0.1 eV, and their lifetimes, which would smooth peaks and dips, are left out.", "A reflectance is a flat surface's at normal incidence, and the colour is that of its mirror reflection in daylight. They and ε are means over polarisations. The film is free-standing and has that mean ε, and the sunlight is AM1.5G. The sphere is far smaller than the wavelength, and a value for a range is a mean over photon energy. The dip is the lowest clear local minimum from 390 to 750 nm, and its place is only rough.", "The lowest plasmon is taken as the first energy at which ε₁ rises through zero with an ε₂ under 2, or under 5 if that zero is sharp. The strongest peak of energy loss can lie far higher. Over 8 eV ε₁ often grazes zero, so the plasmon can be many eV wide, and another zero could have counted. Its energy hasn't been tested against measurement."], "values": {"unscreened_plasma_energy_of_free_electrons_eV": 4.26, "least_unscreened_plasma_energy_over_polarisations_eV": 3.23, "polarisation_of_plasmon_and_onset": "across c", "lowest_plasmon_eV": 11.16, "interband_onset_eV": null, "reflectance_percent": {"450 nm": 44, "550 nm": 52, "633 nm": 55, "650 nm": 54}, "permittivity_at_633_nm": {"ε1": -8.9, "ε2": 21}, "dip_in_reflectance": {"wavelength_nm": 460, "reflectance_percent": 44}, "interband_ε2": {"0.5 eV": 31, "0.75 eV": 53, "1 eV": 24, "1.25 eV": 16, "1.5 eV": 18, "2 eV": 18, "3 eV": 11, "5 eV": 6.3}, "plasmonic_quality_−ε1/ε2_at_633_nm": 0.43, "colour_CIELAB": {"L*": 77, "a*": 1, "b*": 7, "C*": 8}, "sunlight_absorbed_by_an_opaque_piece_percent": 43, "daylight_through_a_10_nm_film_percent": 31, "width_of_hyperbolic_range_eV": 0.0, "absorption_of_a_small_sphere_in_water_um2_per_um3": {"400 to 700 nm": 17, "700 to 1350 nm": 9.7}, "mean_interband_ε2_from_800_to_2500_nm": 28}, "structure": {"cell": {"a": 8.707, "c": 4.682}, "sites": [["Ba", "1a", 0, 0, 0], ["Sr", "2c", "1/3", "2/3", 0], ["Sn", "6k", 0.336, 0, 0.5]], "relaxed_in": "r²SCAN", "starting_structure": "a calculated one from the Alexandria database"}, "ground_state": {"method": "r²SCAN", "program": "dft", "energy_above_hull_meV_per_atom": 127, "magnetic_order": "none"}, "notes_on_the_results": {"notes": ["The free electrons' plasma energy is 4.26 eV (4.7 across c and 3.2 along c). The plasmon is given for light polarised across c, where the crystal conducts best. That polarisation's ε₁ first rises through zero at 1.40 eV, but with an ε₂ of 23 that is too damped to count as a plasmon. The lowest zero that is sharp, or has little loss, is the plasmon at 11.16 eV.", "Up to 8 eV, the mean ε₂ of the transitions between bands has local peaks of 53 at 0.8 eV and 25 at 1.8 eV. For light polarised across c, the ε₂ of the transitions between bands is already over 1 at 0.3 eV, the lowest energy that is looked at, so no onset is given. A clear window, in which it stays under 1 just above the plasmon, is looked for only where the plasmon lies under 5 eV.", "At 633 nm, by axis, ε is −14 + 28i across c and 2.4 + 5.6i along c. Depending on the polarisation, it reflects 70% across c and 27% along c, a contrast of 43 points.", "Between 0.5 and 5 eV, a small sphere of it in water absorbs with its most prominent peak at 1.51 eV, where its cross-section for each volume is 16 μm² per μm³ and ε is −2.5 + 4.2i for the polarisation that absorbs most. By 5 eV that cross-section has risen further, to 86. The sphere's plasmon needs ε₁ near −3.5 and a small ε₂.", "From 1.77 eV to 5.09 eV, ε₁ is negative for one polarisation and positive for another, and that is the widest of several such stretches. But to count as hyperbolic it has to be larger in size than ε₂ in both, and no such range is 0.05 eV wide. Within that stretch it comes nearest at 2.38 eV, where ε is −9.5 + 13i across c and 2.9 + 4.0i along c."]}, "run_times": {"this_property": ["r²SCAN single point with independent-particle optics (9 atoms, 225 k-points, 156 bands, k·p interpolation between the k-points): 70 s on 4 vCPUs (AMD EPYC)."]}}